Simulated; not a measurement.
{"formula": "TaNb2Se4S2", "space_group": "Cm", "property": "relaxed structure and formation energy", "method": {"name": "r²SCAN+rVV10", "program": "dft", "known_error": "On layered crystals in our tests, it missed measured formation enthalpies by 0.08 eV per atom and volumes by 1.9% on average. Its competing phases and elements may have used any of our builds. Put on one zero, their energies agreed within 0.13 meV per atom in nine of ten, but about one magnetic run in fifty ended in another state."}, "notes": ["A learned potential took the relaxation's first steps, and DFT finished it. No distortion of lower symmetry was looked for, except any that an order of spins or orbitals brings, so the crystal may be unstable against one.", "The values with spin–orbit coupling rest on a further run, with no atom moved and the spins started along c. All the others leave it out.", "The hull is built from a list of measured and predicted phases of these elements, in the same method. Most of those were relaxed by a learned potential and then loosely by DFT, which in a few left the potential's cell as it was.", "In our tests the cohesive energies of 22 transition metals missed by 0.4 eV per atom on average, and a compound carries its elements' errors in proportion.", "A label such as Nb1 counts that element's sites, in the structure's order.", "The formation energy is relative to bcc Ta, bcc Nb, trigonal Se and orthorhombic S₈.", "Our list of phases has no other structure of this formula, so none was compared.", "r²SCAN+rVV10 can give a metal moments that are too large, or that the real one lacks, and can choose the wrong order."], "caution": "Some of these results are doubtful; see the notes after them.", "values": {"formation_energy_eV_per_atom": -1.062, "energy_above_hull_meV_per_atom": 13, "cohesive_energy_eV_per_atom": 5.38, "band_gap_eV": 0.0, "states_at_fermi_level_per_eV_per_atom": 0.19, "unenhanced_sommerfeld_coefficient_mJ_per_K2_per_mol_of_atoms": 0.45, "density_g_per_cm3": 6.4, "volume_Å3_per_atom": 21.53, "magnetic_order": "antiferromagnetic", "kind_of_order_is_decided_in_this_method": false, "net_moment_μB_per_formula_unit": 0.0, "formation_energy_with_spin_orbit_eV_per_atom": -1.058, "band_gap_with_spin_orbit_eV": 0.0, "states_at_fermi_level_with_spin_orbit_per_eV_per_atom": 0.44, "dimensions_of_bonding": 2, "is_polar": true, "nearest_neighbours_Å": {"Ta–S": 2.48, "Nb–Se": 2.59}, "neighbours": {"Ta": "6 S (1 at 2.48, 1 at 2.49 and 4 at 2.50 Å) and 6 Ta at 3.41 Å [TaS₆ trigonal prism]", "Nb1 and Nb2": "6 Se at 2.59 to 2.60 Å and 6 Nb at 3.41 Å [NbSe₆ trigonal prism]", "Se1, Se2, Se3 and Se4": "3 Nb at 2.59 to 2.60 Å", "S1 and S2": "3 Ta at 2.48 to 2.50 Å"}, "lowest_mixture_of_other_formulas": [{"formula": "NbSe2", "space_group": "P6_3/mmc", "share_of_atoms": 0.578, "formation_energy_eV_per_atom": -1.009, "structure_is_from": "the Materials Project"}, {"formula": "Ta27S50", "space_group": "P1", "share_of_atoms": 0.317, "formation_energy_eV_per_atom": -1.245, "structure_is_from": "the Materials Project"}, {"formula": "NbSe3", "space_group": "P2_1/m", "share_of_atoms": 0.079, "formation_energy_eV_per_atom": -0.801, "structure_is_from": "the Materials Project"}, {"formula": "Nb3S5", "space_group": "P1", "share_of_atoms": 0.026, "formation_energy_eV_per_atom": -1.335, "structure_is_from": "the Materials Project"}], "energy_above_that_mixture_meV_per_atom": 13}, "structure": {"cell": {"a": 5.909, "b": 3.415, "c": 19.308, "beta": 95.94}, "sites": [["Ta", "2a", 0, 0, 0], ["Nb", "2a", 0.2206, 0, 0.6721], ["Nb", "2a", 0.437, 0, 0.331], ["Se", "2a", 0.0745, 0, 0.2431], ["Se", "2a", 0.1338, 0, 0.4189], ["Se", "2a", 0.5238, 0, 0.5843], ["Se", "2a", 0.5832, 0, 0.76], ["S", "2a", 0.3044, 0, 0.9203], ["S", "2a", 0.3583, 0, 0.0799]], "relaxed_in": "r²SCAN+rVV10", "before_relaxation": {"source": "a calculated one from the Alexandria database", "space_group": "P3m1", "cell": {"a": 3.43, "c": 21.386}, "sites": [["Ta", "1a", 0, 0, 0], ["Nb", "1a", 0, 0, 0.3478], ["Nb", "1b", "1/3", "2/3", 0.6771], ["Se", "1a", 0, 0, 0.5975], ["Se", "1a", 0, 0, 0.7567], ["Se", "1b", "1/3", "2/3", 0.2682], ["Se", "1b", "1/3", "2/3", 0.4275], ["S", "1b", "1/3", "2/3", 0.0719], ["S", "1b", "1/3", "2/3", 0.9281]]}}, "notes_on_the_results": {"notes": ["The states at the Fermi level are averaged over about 0.1 eV. Its bands overlap so little that this average may be what gives it most of them, so they and the Sommerfeld coefficient are only rough.", "The crystal's structure is within 0.1 Å of space group R3m.", "The crystal's relaxation began in space group P3m1 with 9 atoms in the primitive cell, and didn't keep that symmetry.", "Through its 6 S, Ta shares edges with 6 Ta. Through its 6 Se, each Nb shares edges with 6 Nb.", "The strongest bonds, judged by their lengths, form layers, and the shortest contact between those is Se–S at 3.65 Å.", "The magnetic order is undecided, since the lowest states are too close to rank with confidence.", "Any gap is under 0.05 eV, as the valence and conduction bands touch or nearly do. They are at most 0.04 eV apart.", "With spin–orbit coupling it has no gap, as the valence and conduction bands touch.", "Its bands, in r²SCAN+rVV10, touch or overlap only slightly, and that functional can close a real gap."]}, "run_times": {"relaxation_and_ground_state": ["The learned potential PET-MAD, first guess at the structure, which DFT may not use (9 atoms): 15 s on 4 vCPUs (Intel Xeon).", "r²SCAN+rVV10 single point, 2 runs (9 atoms): 17 s (288 k-points, light settings) and 19 s (98 k-points, spin-polarised) on 4 vCPUs (AMD EPYC).", "r²SCAN+rVV10 single point, 31 runs (spin-polarised, light settings): from 9 s (9 atoms, 288 k-points) to 2.4 min (36 atoms, 72 k-points) on 16 vCPUs (AMD EPYC), summing to 27 min.", "r²SCAN+rVV10 relaxation, 20 runs (spin-polarised): from 22 s (9 atoms, 242 k-points, 6 steps) to 7.3 min (36 atoms, 75 k-points, 11 steps) on 16 vCPUs (AMD EPYC), summing to 45 min.", "r²SCAN+rVV10 single point with band energies, 3 runs (36 atoms, 160 k-points, spin-polarised): from 2.6 min (bands at 17 k-points) to 4.6 min (bands at 103 k-points) on 16 vCPUs (AMD EPYC), summing to 10 min.", "r²SCAN+rVV10 single point with density of states (36 atoms, 45 k-points, 360-point k-mesh for the density of states, spin-polarised): 7.0 min on 16 vCPUs (AMD EPYC).", "r²SCAN+rVV10+SOC single point with density of states (36 atoms, 45 k-points, 360-point k-mesh for the density of states): 79 min on 16 vCPUs (AMD EPYC).", "r²SCAN+rVV10+SOC single point with band energies (36 atoms, 45 k-points, bands at 13 k-points): 3.7 min on 16 vCPUs (AMD EPYC).", "Together these used 46 vCPU-hours."]}}